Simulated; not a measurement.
{"formula": "MgFeAlO4", "space_group": "P4_122", "property": "orbital make-up of the electronic states", "method": {"name": "r²SCAN+U (U = 2.5 eV on Fe), with Löwdin's projections of the states", "program": "our DFT code", "known_error": "In our tests on eleven compounds of Cr to Ni, VASP's U, which acts on other orbitals than our DFT code's, gave the d states 1 to 9 points more of the valence edge, in one made the lowest empty state another band's, and moved the d states' centre up by up to 0.4 eV and the anion's p down by up to 0.6 in the five where those were compared, while another choice of orbitals often changes a share by 10 to 60% of itself."}, "notes": ["Our DFT code projects the states on free atoms' orbitals, made orthogonal by Löwdin's method, and our own script averages over energy, so counts and shares are approximate.", "A shell's centre is the mean energy of the middle 80% of its filled states, over all its element's atoms, and its marks are the means around their 10% and 90% points. Its count includes its share of the bonds, so a formally empty shell has one too.", "What a shell has below the lowest energy that is counted, as in the 2s bands of N, O and F, is left out, so its count can be short.", "Energies are from the valence-band top, and states are counted down to −12 eV. A shell may have gaps between its marks, so its centre is a mean and needn't be a level. Weight in a distant band can pull a mark far out, and the centre too.", "The U lowers the filled states of the shell that it acts on and raises the empty ones, so these figures depend on its size.", "The shares of the highest filled and the lowest empty state are means over any states that are degenerate with them. Those within 0.3 eV can differ, since a flatter band nearby can outweigh that state.", "The rest of the states lies in shells that aren't named, such as most elements' outer s, or in no orbital, as between the atoms. Most metals' empty p shells aren't projected on, so their neighbours' counts and shares take in part of that weight.", "The remaining notes are on the crystal's structure and ground state.", "In our tests on oxides, the gap in r²SCAN with a U missed measured ones by 0.5 eV on average, and was about as often too wide as too narrow.", "r²SCAN+U can choose the wrong magnetic order, or give one to a crystal that really has none."], "structure": {"cell": {"a": 5.823, "c": 8.172}, "sites": [["Mg", "4a", 0, 0.2509, 0], ["Fe", "4c", 0.2522, 0.2522, 0.375], ["Al", "4b", 0.5, 0.2506, 0], ["O", "8d", 0.0231, 0.266, 0.7481], ["O", "8d", 0.2654, 0.4846, 0.9834]], "relaxed_in": "r²SCAN+U (U = 2.5 eV on Fe)", "starting_structure": "a calculated one from the Open Quantum Materials Database"}, "values": {"filled_shells": {"Fe 3d": {"electrons_per_atom": 5.7, "centre_eV": -5.16, "lower_mark_eV": -6.5, "upper_mark_eV": -1.3}, "Al 3p": {"electrons_per_atom": 0.7, "centre_eV": -3.72, "lower_mark_eV": -5.8, "upper_mark_eV": -1.8}, "O 2p": {"electrons_per_atom": 5.3, "centre_eV": -2.31, "lower_mark_eV": -5.1, "upper_mark_eV": -0.6}}, "shares_within_0.3_eV_of_the_valence_band_top_percent": {"O 2p": 87, "Fe 3d": 11, "the rest": 2}, "shares_within_0.3_eV_of_the_conduction_band_bottom_percent": {"Fe 3d": 86, "O 2p": 11, "the rest": 3}, "shares_of_the_highest_filled_state_percent": {"O 2p": 86, "Fe 3d": 12, "the rest": 2}, "shares_of_the_lowest_empty_state_percent": {"Fe 3d": 89, "O 2p": 8, "the rest": 2}}, "ground_state": {"method": "r²SCAN+U", "program": "our DFT code", "energy_above_hull_meV_per_atom": 16, "magnetic_order": "antiferromagnetic"}, "run_times": {"this_property": ["Our DFT code, r²SCAN+U single point with density of states (28 atoms, 75 k-points, 700-point k-mesh for the density of states, spin-polarised): 3.4 min on 16 vCPUs (AMD EPYC)."]}}